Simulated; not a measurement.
{"series": "Non-metal atoms through graphene with a six-atom hole (one ring)", "what_changes": "the atom", "about": "These values are gathered from the members' own records, and the series may have further members that aren't given here. A pair of members is compared in the methods that have both. The methods disagree on it if two put it in opposite orders, each by more than any stated margin, and it's otherwise too close to tell if one is within that margin. Signs are counted likewise. A percentage is null where the mean size is within the margin. Agreement between methods doesn't show that they're right.", "quantities": [{"quantity": "the barrier for one neutral atom to pass through, from where it lands on the upper face (0 where it falls into the opening; a low one can hide a deep trap, as it leaves out the energy to get away), in eV", "methods_and_checks": ["Plane-wave PAW DFT in VASP 6.6.1, on a neutral, free-standing sheet. r²SCAN+rVV10 (in TaS₂ and NbS₂, rev-vdW-DF2) relaxed the minima and paths, which the learned potential PET-MAD-S 1.6 proposed, and the other functionals are single points at its structures. Energies are static, with no zero-point terms. This kind missed its only measured barrier: r²SCAN+rVV10 gives 4.2 eV for H through flat graphene, four times the 1.0 eV that one lab infers for it (Sun et al., arXiv:1912.09220), perhaps of another process. H's binding to graphene is within 3% of a value inferred from its lifetime on graphite, and Si's bond in graphene's vacancy within 4% of its imaged length. Six of seven observed sites or moments are right. The exception is H on h-BN, which is seen on B in a thin film, and here rests unbonded. Nothing is checked for the chalcogenides, or for a barrier at a defect. The search can miss a lower path or minimum. Two random cases that were searched again, harder and from another seed, gave the same within 1 meV, which is too few to say how often. The cell's size is still untested for atoms. The other functionals are at the main one's lattice constant, so part of their spread is strain. In graphene and h-BN, RPBE gains about 0.8 eV for each Å by which the sheet's bonds lengthen in all, which can be most of a low barrier, and rev-vdW-DF2 a third of that. "], "members": [{"member": "H", "note": "From above the atom relaxes as far as it does from below, so no barrier was found on the way in. What holds it back is the depth of its minimum. In r²SCAN+rVV10 the opening holds the atom 4.1 eV more tightly than the perfect sheet's face does, so getting away costs more than passing.", "r²SCAN+rVV10": 0.0}, {"member": "C", "note": "From above the atom relaxes as far as it does from below, so no barrier was found on the way in. What holds it back is the depth of its minimum. In r²SCAN+rVV10 the opening holds the atom 6.9 eV more tightly than the perfect sheet's face does, so getting away costs more than passing. The guest is one of the sheet's own elements, so it can fill an empty site, or change places with one of the sheet's atoms. Only its own passage was searched, and such an exchange may be far easier, so no rate is given.", "r²SCAN+rVV10": 0.0}, {"member": "N", "note": "From above the atom relaxes as far as it does from below, so no barrier was found on the way in. What holds it back is the depth of its minimum. In r²SCAN+rVV10 the opening holds the atom 6.2 eV more tightly than the perfect sheet's face does, so getting away costs more than passing.", "r²SCAN+rVV10": 0.0}, {"member": "O", "note": "From above the atom relaxes as far as it does from below, so no barrier was found on the way in. What holds it back is the depth of its minimum. In r²SCAN+rVV10 the opening holds the atom 5.2 eV more tightly than the perfect sheet's face does, so getting away costs more than passing. 1 of the proposed minima didn't relax in DFT, and could be lower.", "r²SCAN+rVV10": 0.0}, {"member": "F", "note": "From above the atom relaxes as far as it does from below, so no barrier was found on the way in. What holds it back is the depth of its minimum. In r²SCAN+rVV10 the opening holds the atom 3.8 eV more tightly than the perfect sheet's face does, so getting away costs more than passing.", "r²SCAN+rVV10": 0.0}, {"member": "Si", "note": "In r²SCAN+rVV10 no hump of the path rises 0.02 eV over its highest minimum, so that minimum is given as its top. In r²SCAN+rVV10 the top lies 7.0 eV under the free atom, so the barrier and any rate are only those of moving between two bound sites, and not of getting free. In r²SCAN+rVV10 the opening holds the atom 6.4 eV more tightly than the perfect sheet's face does, so getting away costs more than passing.", "r²SCAN+rVV10": 0.0, "HSE06+D3(BJ)": 0.0, "rev-vdW-DF2": 0.0, "RPBE+D3(0)": 0.0}, {"member": "S", "note": "From above the atom relaxes as far as it does from below, so no barrier was found on the way in. What holds it back is the depth of its minimum. In r²SCAN+rVV10 the opening holds the atom 6.7 eV more tightly than the perfect sheet's face does, so getting away costs more than passing.", "r²SCAN+rVV10": 0.0}, {"member": "Cl", "note": "From above the atom relaxes as far as it does from below, so no barrier was found on the way in. What holds it back is the depth of its minimum. Another drop stopped further out, at a height of 0.6 Å and 0.2 eV higher in r²SCAN+rVV10, and the hop in from there wasn't climbed. In r²SCAN+rVV10 the opening holds the atom 3.2 eV more tightly than the perfect sheet's face does, so getting away costs more than passing. 1 of the proposed minima didn't relax in DFT, and could be lower.", "r²SCAN+rVV10": 0.0}, {"member": "Se", "note": "From above the atom relaxes as far as it does from below, so no barrier was found on the way in. What holds it back is the depth of its minimum. In r²SCAN+rVV10 the opening holds the atom 6.5 eV more tightly than the perfect sheet's face does, so getting away costs more than passing.", "r²SCAN+rVV10": 0.0}, {"member": "Br", "note": "From above the atom relaxes as far as it does from below, so no barrier was found on the way in. What holds it back is the depth of its minimum. Another drop stopped further out, at a height of 0.8 Å and 0.7 eV higher in r²SCAN+rVV10, and the hop in from there wasn't climbed. In r²SCAN+rVV10 the opening holds the atom 3.3 eV more tightly than the perfect sheet's face does, so getting away costs more than passing. 1 of the proposed minima didn't relax in DFT, and could be lower.", "r²SCAN+rVV10": 0.0}]}, {"quantity": "the atom's binding energy in the deepest minimum that was found at the opening with the sheet's atoms in their places, from the free atom (positive where it binds), in eV", "methods_and_checks": ["Plane-wave PAW DFT in VASP 6.6.1, on a neutral, free-standing sheet. r²SCAN+rVV10 (in TaS₂ and NbS₂, rev-vdW-DF2) relaxed the minima and paths, which the learned potential PET-MAD-S 1.6 proposed, and the other functionals are single points at its structures. Energies are static, with no zero-point terms. This kind missed its only measured barrier: r²SCAN+rVV10 gives 4.2 eV for H through flat graphene, four times the 1.0 eV that one lab infers for it (Sun et al., arXiv:1912.09220), perhaps of another process. H's binding to graphene is within 3% of a value inferred from its lifetime on graphite, and Si's bond in graphene's vacancy within 4% of its imaged length. Six of seven observed sites or moments are right. The exception is H on h-BN, which is seen on B in a thin film, and here rests unbonded. Nothing is checked for the chalcogenides, or for a barrier at a defect. The search can miss a lower path or minimum. Two random cases that were searched again, harder and from another seed, gave the same within 1 meV, which is too few to say how often. The cell's size is still untested for atoms. The other functionals are at the main one's lattice constant, so part of their spread is strain. In graphene and h-BN, RPBE gains about 0.8 eV for each Å by which the sheet's bonds lengthen in all, which can be most of a low barrier, and rev-vdW-DF2 a third of that. "], "members": [{"member": "H", "r²SCAN+rVV10": 4.93, "HSE06+D3(BJ)": 5.03, "rev-vdW-DF2": 5.09, "RPBE+D3(0)": 4.91}, {"member": "C", "r²SCAN+rVV10": 7.95, "HSE06+D3(BJ)": 8.1, "rev-vdW-DF2": 8.31, "RPBE+D3(0)": 8.05}, {"member": "N", "r²SCAN+rVV10": 6.7, "HSE06+D3(BJ)": 6.89, "rev-vdW-DF2": 7.55, "RPBE+D3(0)": 7.28}, {"member": "O", "note": "1 of the proposed minima didn't relax in DFT, and could be lower.", "r²SCAN+rVV10": 7.0, "HSE06+D3(BJ)": 7.06, "rev-vdW-DF2": 7.74, "RPBE+D3(0)": 7.29}, {"member": "F", "r²SCAN+rVV10": 5.29, "HSE06+D3(BJ)": 5.29, "rev-vdW-DF2": 5.6, "RPBE+D3(0)": 5.18}, {"member": "Si", "r²SCAN+rVV10": 6.96, "HSE06+D3(BJ)": 7.22, "rev-vdW-DF2": 7.33, "RPBE+D3(0)": 6.93}, {"member": "S", "r²SCAN+rVV10": 7.32, "HSE06+D3(BJ)": 7.55, "rev-vdW-DF2": 7.71, "RPBE+D3(0)": 7.37}, {"member": "Cl", "note": "1 of the proposed minima didn't relax in DFT, and could be lower.", "r²SCAN+rVV10": 4.08, "HSE06+D3(BJ)": 4.18, "rev-vdW-DF2": 4.55, "RPBE+D3(0)": 4.15}, {"member": "Se", "r²SCAN+rVV10": 6.72, "HSE06+D3(BJ)": 6.92, "rev-vdW-DF2": 7.09, "RPBE+D3(0)": 6.7}, {"member": "Br", "note": "1 of the proposed minima didn't relax in DFT, and could be lower.", "r²SCAN+rVV10": 4.05, "HSE06+D3(BJ)": 4.08, "rev-vdW-DF2": 4.77, "RPBE+D3(0)": 4.36}], "agreement": {"margin": 0.1, "all methods": {"on_each_member's_sign": {"agree": 10, "disagree": 0}, "on_each_pair's_order": {"agree": 38, "disagree": 2, "too_close_to_tell": 5}}, "HSE06+D3(BJ) against r²SCAN+rVV10": {"on_each_member's_sign": {"agree": 10, "disagree": 0}, "on_each_pair's_order": {"agree": 42, "disagree": 0, "too_close_to_tell": 3}, "mean_difference": 0.132, "mean_absolute_difference_as_percent_of_the_mean_size": 2.2, "mean_absolute_difference_in_changes_between_members_as_percent_of_their_mean_size": 6.5}, "rev-vdW-DF2 against r²SCAN+rVV10": {"on_each_member's_sign": {"agree": 10, "disagree": 0}, "on_each_pair's_order": {"agree": 40, "disagree": 1, "too_close_to_tell": 4}, "mean_difference": 0.474, "mean_absolute_difference_as_percent_of_the_mean_size": 7.8, "mean_absolute_difference_in_changes_between_members_as_percent_of_their_mean_size": 15.5}, "RPBE+D3(0) against r²SCAN+rVV10": {"on_each_member's_sign": {"agree": 10, "disagree": 0}, "on_each_pair's_order": {"agree": 38, "disagree": 1, "too_close_to_tell": 6}, "mean_difference": 0.122, "mean_absolute_difference_as_percent_of_the_mean_size": 2.6, "mean_absolute_difference_in_changes_between_members_as_percent_of_their_mean_size": 14.4}}}]}